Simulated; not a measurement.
{"formula": "YCo2Ga3", "space_group": "P6/mmm", "property": "plasma frequency and Fermi velocity", "method": {"name": "r²SCAN", "program": "The DFT code and BoltzTraP2 26.3.1", "known_error": "In our tests on 28 metals, its plasma frequencies missed the measured ones by 13% in the median and were mostly too high, most of all in the magnets Fe and FeSn, at 1.7 and 2.6 times the measured."}, "notes": ["BoltzTraP2 interpolated the bands from 3978 irreducible k-points. The sums over the Fermi surface are at 300 K, without spin–orbit coupling. The plasma frequency is Drude's, unscreened. All electrons are taken to have one mean free path λ, which isn't calculated. Correlations that make electrons heavier are left out.", "These are the figures of the magnetic order that is given, and can change much with that order.", "The remaining notes are on the crystal's structure and ground state.", "r²SCAN puts the magnetic metals Cr, Fe and Co too low in energy beside many of their compounds, so one that has been made can seem unstable, most of all where that element is among its competing phases.", "r²SCAN can give a metal moments that are too large, or that the real one lacks, and can choose the wrong order."], "caution": "The crystal's structure or ground state is in some doubt; see the notes after the results.", "structure": {"cell": {"a": 5.217, "c": 3.948}, "sites": [["Y", "1a", 0, 0, 0], ["Co", "2c", "1/3", "2/3", 0], ["Ga", "3g", 0.5, 0, 0.5]], "relaxed_in": "r²SCAN", "starting_structure": "a calculated one from the Alexandria database"}, "values": {"plasma_frequency_eV": 1.73, "rms_fermi_velocity_1e5_m_per_s": 2.24, "resistivity_times_mean_free_path_1e-16_ohm_m2": 45.3, "lowest_plasma_frequency_eV": 1.52, "highest_plasma_frequency_eV": 1.83, "resistivity_times_mean_free_path_along_best_axis_1e-16_ohm_m2": 41.9, "resistivity_times_mean_free_path_along_worst_axis_1e-16_ohm_m2": 54.0}, "ground_state": {"method": "r²SCAN", "program": "dft", "energy_above_hull_meV_per_atom": 81, "magnetic_order": "antiferromagnetic"}, "notes_on_the_results": {"notes": ["The plasma frequency is 1.83 eV in the ab plane and 1.52 along c, with a root mean square of 1.73. On their own k-mesh, these sums have 0.35 states per eV and atom at the Fermi level.", "The resistivity times λ is 41.9 × 10⁻¹⁶ Ω m² in the ab plane and 54.0 along c, with a harmonic mean of 45.3.", "The remaining notes are on the crystal's structure and ground state.", "Another structure of this formula, one from OQMD in space group Cmcm, lies 26 meV per atom below the crystal."]}, "run_times": {"this_property": ["r²SCAN single point with band energies, 18 runs (12 atoms, 700 k-points, spin-polarised): from 16 s (bands at 105 k-points) to 81 s (bands at 320 k-points) on 16 vCPUs, summing to 13 min.", "BoltzTraP2, band interpolation and Boltzmann transport, 5 runs (12 atoms): from 5 s (18 bands, 48 irreducible k-points) to 21 s (18 bands, 1,440 irreducible k-points) on 4 vCPUs (AMD EPYC), summing to 50 s.", "BoltzTraP2, band interpolation and Boltzmann transport (12 atoms, 18 bands, 3,978 irreducible k-points): 2.0 min on 32 vCPUs (AMD EPYC).", "Together these used 4.6 vCPU-hours."]}}